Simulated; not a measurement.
{"formula": "Y3P2Se", "space_group": "I4/mmm", "property": "electric field gradients and quadrupole couplings", "method": {"name": "r²SCAN", "program": "dft", "known_error": "In our tests on 74 crystals, 83 quadrupole couplings of various elements lay typically 10% from the measured ones, and within 25% four times in five, though small ones can be far off."}, "notes": ["The gradients are for atoms at rest. Vzz is the tensor's principal value of largest size. A site's number counts its element's sites in the structure's order."], "caution": "Some of these results are doubtful; see the notes after them.", "values": {"sites": {"Y1": {"Vzz_1e21_V_per_m2": -6.28, "asymmetry": 0.0}, "Y2": {"Vzz_1e21_V_per_m2": 2.79, "asymmetry": 0.0}, "P": {"Vzz_1e21_V_per_m2": -0.36, "asymmetry": 0.0, "Vzz_axis": "along c (towards a neighbouring Y)"}, "Se": {"Vzz_1e21_V_per_m2": -0.52, "asymmetry": 0.0}}}, "structure": {"cell": {"a": 4.033, "c": 17.097}, "sites": [["Y", "2a", 0, 0, 0], ["Y", "4e", 0, 0, 0.3281], ["P", "4e", 0, 0, 0.1643], ["Se", "2b", 0, 0, 0.5]], "relaxed_in": "r²SCAN", "starting_structure": "a calculated one from the Alexandria database"}, "ground_state": {"method": "r²SCAN", "program": "dft", "energy_above_hull_meV_per_atom": 23, "magnetic_order": "none"}, "notes_on_the_results": {"notes": ["By Löwdin's projections, P's p orbital along the axis of Vzz holds 1.38 electrons, and the two across it 1.37 each on average. These counts move charge from anions to cations, so they compare only between sites with like neighbours, and to about 0.03 electron. In our tests an imbalance of under 0.2 electron followed the gradient poorly.", "At Y1, Y2 and Se, a coarser mesh of k-points may change the gradient by up to a quarter, or by 0.04 × 10²¹ V/m² where it is small.", "The remaining notes are on the crystal's structure and ground state.", "The crystal lies 23 meV per atom above another structure of this formula, one from OQMD in space group P-3m1."]}, "run_times": {"this_property": ["r²SCAN single point with electric field gradients (6 atoms, 3,087 k-points): 11 s on 16 vCPUs (Intel Xeon).", "r²SCAN single point with electric field gradients (6 atoms, 1,600 k-points): 24 s on 4 vCPUs (Intel Xeon).", "r²SCAN single point (6 atoms, 576 k-points): 18 s on 4 vCPUs (Intel Xeon).", "Together these used 5.7 vCPU-minutes."]}}